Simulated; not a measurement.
{"formula": "K4Au2SbAs", "space_group": "Amm2", "property": "electric field gradients and quadrupole couplings", "method": {"name": "r²SCAN+rVV10", "program": "dft", "known_error": "These runs use's own PAW data, which differ from the ground state's."}, "notes": ["The gradients are for atoms at rest. Vzz is the tensor's principal value of largest size. A coupling is the size of eQVzz/h, for the isotope's tabulated quadrupole moment Q (Stone, IAEA, INDC(NDS)-0833, 2021). A site's number counts its element's sites in the structure's order.", "Spin–orbit coupling is left out, which can move the gradients at and beside Au and Sb. In our tests it moved some heavy elements' by next to nothing, and Bi's in Bi₂Se₃ by over half.", "The remaining notes are on the crystal's structure and ground state.", "The gap in r²SCAN+rVV10 is typically 20 to 30% too narrow, by our tests.", "With spin–orbit coupling a gap in r²SCAN+rVV10 is usually too narrow, so it needn't be nearer the real one than the gap without."], "values": {"sites": {"K1": {"Vzz_1e21_V_per_m2": -0.66, "asymmetry": 0.8, "isotope": "39K", "quadrupole_coupling_size_MHz": 0.961, "highest_NQR_line_MHz": 0.529}, "K2": {"Vzz_1e21_V_per_m2": -1.12, "asymmetry": 0.32, "isotope": "39K", "quadrupole_coupling_size_MHz": 1.63, "highest_NQR_line_MHz": 0.827}, "Au": {"Vzz_1e21_V_per_m2": -49.4, "asymmetry": 0.1, "Vzz_axis": "along its bonds to As and Sb", "isotope": "197Au", "quadrupole_coupling_size_MHz": 653, "highest_NQR_line_MHz": 327}, "Sb": {"Vzz_1e21_V_per_m2": -14.8, "asymmetry": 0.13, "isotope": "121Sb", "quadrupole_coupling_size_MHz": 195, "highest_NQR_line_MHz": 58.2}, "As": {"Vzz_1e21_V_per_m2": -9.74, "asymmetry": 0.22, "isotope": "75As", "quadrupole_coupling_size_MHz": 73.3, "highest_NQR_line_MHz": 36.9}}}, "structure": {"cell": {"a": 6.347, "b": 10.125, "c": 7.686}, "sites": [["K", "4d", 0, 0.1658, 0], ["K", "4e", 0.5, 0.1763, 0.3188], ["Au", "4c", 0.2638, 0, 0.6749], ["Sb", "2a", 0, 0, 0.4071], ["As", "2b", 0.5, 0, 0.9358]], "relaxed_in": "r²SCAN+rVV10", "starting_structure": "a calculated one from the Open Quantum Materials Database"}, "ground_state": {"method": "r²SCAN+rVV10", "program": "dft", "energy_above_hull_meV_per_atom": 3, "magnetic_order": "none"}, "notes_on_the_results": {"notes": ["Among the atoms of Au, Vzz lies along 2 different directions.", "By Löwdin's projections in the DFT code, Au's d orbitals hold 9.77 electrons, and dxy + dx²−y² − (dxz + dyz)/2 − dz² is +0.16, with z along the axis of Vzz. These counts move charge from anions to cations, so they compare only between sites with like neighbours, and to about 0.03 electron. A positive imbalance makes Vzz more positive, but uneven p orbitals, which aren't counted, often outweigh it.", "The gradient at Au is less sure than the known error says. Those of linear gold(I) were 11 to 38% too small, and those of square-planar gold(III) up to 1.9 mm/s off, most of all where the measured one is near zero."]}, "run_times": {"this_property": ["r²SCAN+rVV10 single point with electric field gradients (8 atoms, 150 k-points): 42 s on 4 vCPUs (Intel Xeon).", "r²SCAN+rVV10 single point (8 atoms, 150 k-points): 46 s on 4 vCPUs (Intel Xeon).", "Together these used 5.9 vCPU-minutes."]}}